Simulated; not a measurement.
{"formula": "LiSr2RhO6", "space_group": "Fm-3m", "property": "band gap", "method": {"name": "HSE06, without phonons or spin–orbit coupling", "program": "dft", "known_error": "In our tests HSE06 and r²SCAN disagreed on which magnets are half-metals, as on Co₂MnSi and Co₂FeSi, and we have no test of one spin's gap against measurement."}, "notes": ["HSE06 exaggerates a metal's splitting of the spins, and can make a half-metal of one that really has no such gap, or no moments.", "The calculation keeps the crystal's symmetry, so it could miss a gap that needs orbitals or charges to order, or atoms to pair.", "Spin–orbit coupling, which is left out, can open a gap in a partly filled 4d or 5d shell.", "The remaining notes are on the crystal's structure and ground state.", "Without a U, r²SCAN can turn an insulating oxide or halide with moments into a metal.", "r²SCAN can give a metal moments that are too large, or that the real one lacks, and can choose the wrong order."], "caution": "The crystal's structure or ground state is in some doubt; see the notes after the results.", "values": {"band_gap_eV": 0.0, "gap_of_one_spin_eV": 4.87}, "structure": {"cell": {"a": 7.836}, "sites": [["Li", "4a", 0, 0, 0], ["Sr", "8c", 0.25, 0.25, 0.25], ["Rh", "4b", 0.5, 0.5, 0.5], ["O", "24e", 0.2568, 0, 0]], "relaxed_in": "r²SCAN", "starting_structure": "a calculated one from the Alexandria database"}, "ground_state": {"method": "r²SCAN", "program": "dft", "energy_above_hull_meV_per_atom": 53, "band_gap_eV": 0.0, "magnetic_order": "ferromagnetic"}, "notes_on_the_results": {"notes": ["It is a half-metal in HSE06: the majority spin has a gap of 4.87 eV, with the Fermi level about 1.0 eV above the gap's lower edge.", "In r²SCAN it is a half-metal too.", "The remaining notes are on the crystal's structure and ground state.", "The crystal's relaxation began in space group P2_1/c with 20 atoms in the primitive cell, and ended within 0.03 Å of the higher symmetry of space group Fm-3m.", "The ground state leaves out spin–orbit coupling, which is strong on Rh, and can change or remove the moments, and with them the order and any gap."]}, "run_times": {"this_property": ["HSE06 single point with band energies, 2 runs (10 atoms, 5×5×5 k-mesh, bands at 9 k-points, spin-polarised): 45 to 75 s each on 16 vCPUs (Intel Xeon).", "PBEsol+U single point, 6 runs (10 atoms, 3×3×3 k-mesh, spin-polarised): 7 to 9 s each on 4 vCPUs (Intel Xeon), summing to 48 s.", "PBEsol+U search for the lowest filling of the orbitals (10 atoms, 3×3×3 k-mesh, spin-polarised, light settings): 18 s on 4 vCPUs (Intel Xeon).", "Together these used 36 vCPU-minutes."]}}